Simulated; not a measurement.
{"formula": "Co2PaOsO8", "space_group": "Cmmm", "property": "orbital make-up of the electronic states", "method": {"name": "r²SCAN+U (U = 2.3 eV on Co), with Löwdin's projections of the states", "program": "our DFT code", "known_error": "In our tests on eleven compounds of Cr to Ni, VASP's U, which acts on other orbitals than our DFT code's, gave the d states 1 to 9 points more of the valence edge, in one made the lowest empty state another band's, and moved the d states' centre up by up to 0.4 eV and the anion's p down by up to 0.6 in the five where those were compared, while another choice of orbitals often changes a share by 10 to 60% of itself."}, "notes": ["Our DFT code projects the states on free atoms' orbitals, made orthogonal by Löwdin's method, and our own script averages over energy, so counts and shares are approximate.", "A shell's centre is the mean energy of the middle 80% of its filled states, over all its element's atoms, and its marks are the means around their 10% and 90% points. Its count includes its share of the bonds, so a formally empty shell has one too.", "What a shell has below the lowest energy that is counted, as in the 2s bands of N, O and F, is left out, so its count can be short.", "Energies are from the valence-band top, and states are counted down to −12 eV. A shell may have gaps between its marks, so its centre is a mean and needn't be a level. Weight in a distant band can pull a mark far out, and the centre too.", "The U lowers the filled states of the shell that it acts on and raises the empty ones, so these figures depend on its size.", "In reality the 5f states of Pa are much changed by spin–orbit coupling and by correlation, which are left out, so their figures are only a rough guide.", "The shares of the highest filled and the lowest empty state are means over any states that are degenerate with them. Those within 0.3 eV can differ, since a flatter band nearby can outweigh that state.", "The rest of the states lies in shells that aren't named, such as most elements' outer s, or in no orbital, as between the atoms. Most metals' empty p shells aren't projected on, so their neighbours' counts and shares take in part of that weight.", "The d shell of Pa is wide enough to take in part of the neighbours' states, so its weight in the filled states can be too high.", "These states are calculated without spin–orbit coupling, which would split Os 5d.", "The remaining notes are on the crystal's structure and ground state.", "Few compounds of Pa have been made, so a missing competing phase is likelier than usual.", "The magnetic orders were compared without spin–orbit coupling, which is strong on Os, and can change which is lowest.", "r²SCAN+U can choose the wrong magnetic order, or give one to a crystal that really has none."], "caution": "The crystal's structure or ground state is in some doubt; see the notes after the results.", "structure": {"cell": {"a": 6.512, "b": 6.571, "c": 6.581}, "sites": [["Co", "4k", 0, 0, 0.2625], ["Pa", "2b", 0.5, 0, 0], ["Os", "2c", 0.5, 0, 0.5], ["O", "4g", 0.1913, 0, 0], ["O", "4h", 0.2209, 0, 0.5], ["O", "8n", 0, 0.3034, 0.2822]], "relaxed_in": "r²SCAN+U (U = 2.3 eV on Co)", "starting_structure": "a calculated one from the Alexandria database"}, "values": {"filled_shells": {"Co 3d": {"electrons_per_atom": 7.1, "centre_eV": -3.31, "lower_mark_eV": -5.8, "upper_mark_eV": -1.1}, "Pa 6d": {"electrons_per_atom": 1.5, "centre_eV": -4.51, "lower_mark_eV": -7.0, "upper_mark_eV": -2.3}, "Pa 5f": {"electrons_per_atom": 1.6, "centre_eV": -2.61, "lower_mark_eV": -5.0, "upper_mark_eV": -0.9}, "Os 5d": {"electrons_per_atom": 4.9, "centre_eV": -5.89, "lower_mark_eV": -7.7, "upper_mark_eV": -1.4}, "O 2p": {"electrons_per_atom": 4.8, "centre_eV": -3.81, "lower_mark_eV": -6.9, "upper_mark_eV": -1.5}}, "shares_within_0.3_eV_of_the_valence_band_top_percent": {"O 2p": 43, "Os 5d": 34, "Co 3d": 15, "Pa 5f": 3, "Pa 6d": 1, "the rest": 4}, "shares_within_0.3_eV_of_the_conduction_band_bottom_percent": {"Os 5d": 43, "O 2p": 43, "Co 3d": 8, "Pa 5f": 1, "Pa 6d": 1, "the rest": 4}, "shares_of_the_highest_filled_state_percent": {"O 2p": 46, "Os 5d": 31, "Co 3d": 14, "Pa 5f": 3, "the rest": 4}, "shares_of_the_lowest_empty_state_percent": {"Os 5d": 46, "O 2p": 40, "Co 3d": 7, "Pa 6d": 1, "Pa 5f": 1, "the rest": 5}}, "ground_state": {"method": "r²SCAN+U", "program": "our DFT code", "energy_above_hull_meV_per_atom": 60, "magnetic_order": "antiferromagnetic"}, "notes_on_the_results": {"notes": ["The remaining notes are on the crystal's structure and ground state.", "The electrons with a U may settle in several states, and this is the lowest that a search found in this cell.", "The crystal has moments on Os, which has no U, and in our tests on such compounds so narrow a gap in r²SCAN+U was typically a seventh of HSE06's."]}, "run_times": {"this_property": ["Our DFT code, r²SCAN+U single point with density of states (24 atoms, 5×5×5 k-mesh, 10×10×10 k-mesh for the density of states, spin-polarised): 75 s on 16 vCPUs (Intel Xeon)."]}}